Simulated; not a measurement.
{"formula": "NiHCl4", "space_group": "P-1", "property": "effective masses", "method": {"name": "r²SCAN+U+rVV10 without spin–orbit coupling or phonons, as the bare bands' conductivity masses, averaged over each edge's carriers at 300 K", "program": "The DFT code and BoltzTraP2 26.3.1"}, "notes": ["A carrier's mass is the harmonic mean over directions.", "The distance to the next band is the least at one k-point, among the states within 0.1 eV of the edge.", "The moments are held in their order, which a real crystal may have lost at 300 K. Another order, even of nearly the same energy, can halve or double a heavy mass.", "Values are capped at 50 mₑ. A heavier mass is only rough, and the interpolation's noise can make it far too light.", "These masses can depend strongly on the U, and with the same U two codes differed by a quarter in one of our tests. Real carriers in such a crystal may hop as small polarons, which are left out.", "The remaining notes are on the crystal's structure and ground state.", "In our tests on five chlorides and bromides, the gap in r²SCAN with a U was up to 1.5 eV too narrow.", "r²SCAN+U+rVV10 can choose the wrong magnetic order, or give one to a crystal that really has none."], "caution": "Some of these results are doubtful; see the notes after them.", "structure": {"cell": {"a": 6.272, "b": 6.183, "c": 7.192, "alpha": 108.72, "beta": 100.01, "gamma": 94.22}, "sites": [["Ni", "2i", 0.2341, 0.4381, 0.4052], ["H", "2i", 0.2009, 0.9316, 0.1852], ["Cl", "2i", -0.0019, 0.5848, 0.152], ["Cl", "2i", 0.0889, 0.7724, 0.5747], ["Cl", "2i", 0.2977, 0.0922, 0.1364], ["Cl", "2i", 0.4681, 0.3636, 0.6573]], "relaxed_in": "r²SCAN+U+rVV10 (U = 2.4 eV on Ni)", "starting_structure": "a calculated one from the Alexandria database"}, "values": {"electron_mass_mₑ": 11, "electron_masses_by_direction_mₑ": {"at 14° from the normal to the ab plane": 4.7, "at 8° from b": 23, "at 3° from the normal to the bc plane": "over 50"}, "electron_mass_within_layers_mₑ": 10, "electron_density_of_states_mass_mₑ": 10, "effective_density_of_conduction_states_at_300_K_per_cm3": 8.3e+20, "distance_to_the_next_conduction_band_of_its_spin_eV": 0.0, "hole_mass_mₑ": 4.9, "hole_masses_by_direction_mₑ": {"at 11° from a": 2.0, "at 7° from b": 9.0, "normal to the ab plane": "over 50"}, "hole_mass_within_layers_mₑ": 4.0, "hole_density_of_states_mass_mₑ": 6.4, "effective_density_of_valence_states_at_300_K_per_cm3": 4.1e+20, "distance_to_the_next_valence_band_of_its_spin_eV": 0.02}, "ground_state": {"method": "r²SCAN+U+rVV10", "program": "dft", "energy_above_hull_meV_per_atom": 78, "magnetic_order": "antiferromagnetic"}, "notes_on_the_results": {"notes": ["Electrons: 4.68 mₑ at 14° from the normal to the ab plane, 22.9 at 8° from b and 98 at 3° from the normal to the bc plane, with a harmonic mean of 11.2. Within the layers the mass runs from 5.49 mₑ at 3° from c to 87 at 9° from the normal to the bc plane, with a harmonic mean of 10.3, or 9.90 with the heavier counted as 50. Their density-of-states mass, with all bands and valleys, is 10.3 mₑ. At the edge's own wavevector, the next band of its spin lies 0.15 eV higher. Among the states within 0.1 eV of the edge, that vertical distance falls to zero.", "Holes: 2.03 mₑ at 11° from a, 9.04 at 7° from b and 75 normal to the ab plane, with a harmonic mean of 4.87. Within the layers the mass runs from 2.09 mₑ at 3° from a to 37.8 at 13° from c, with a harmonic mean of 3.96. Their density-of-states mass, with all bands and valleys, is 6.40 mₑ. At the edge's own wavevector, the next band of its spin lies 0.11 eV lower. Among the states within 0.1 eV of the edge, that vertical distance falls to about 0.02 eV.", "The magnetic cell is twice as large as the crystal's primitive cell. That folds the bands, so the next band can be the same one, brought from another wavevector.", "The remaining notes are on the crystal's structure and ground state.", "The crystal's relaxation moved far from the starting structure."], "on_the_method": {"known_error": "We have no test on magnets or on bands as narrow as its electrons' and holes', whose masses depend strongly on the functional and the U, and whose real carriers often hop as small polarons."}}, "run_times": {"this_property": ["r²SCAN+U+rVV10 single point with band energies, 5 runs (24 atoms, 108 k-points, spin-polarised): from 36 s (bands at 68 k-points) to 4.8 min (bands at 320 k-points) on 16 vCPUs, summing to 12 min.", "BoltzTraP2, band interpolation and Boltzmann transport (24 atoms, 16 bands, 374 irreducible k-points): 11 s on 4 vCPUs (AMD EPYC).", "Together these used 3.1 vCPU-hours."]}}